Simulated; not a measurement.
{"material": "amorphous PTaO₅ on monolayer WSe₂", "family": "amorphous insulators on monolayer channels", "design": {"channel": "WSe2", "host": "P", "guest": "Ta", "share": 0.5, "nitrogen": 0}, "what": "one periodic stack of amorphous PTaO₅ and monolayer WSe₂, with two interfaces", "formula": "Ta18W12H8O94P18Se24", "method": "A stack is periodic, with one perfect trigonal prismatic sheet of 12 formula units between the two faces of a film of the insulator. The film was melted and quenched alone by the learned potential PET-MAD, with every mass set to 25 u, and four hydrogens on each face, which extra anions balance (two H₂O in an oxide). Restraints kept it within 21 Å, the anions apart, and each hydrogen on an anion near its face. That potential, with D3's dispersion, laid the sheet on the film and set the stack's height. Then r²SCAN+rVV10 relaxed its atoms for up to about eight steps at Γ, and r²SCAN at one other k-point lined up the sheet and the film's middle by the potentials at their atoms. The insulator's edges are medians over 6 cells of the glass alone, which PET-MAD quenched and r²SCAN relaxed. They are from PBE0 with 1/ε∞ of exact exchange, in one snapshot of PET-MAD's zero-point and 300 K vibrations. The sheet is cut from the 2H crystal, as r²SCAN+rVV10 relaxes that. Its edges are the free sheet's in HSE06, each moved as spin–orbit coupling moves r²SCAN's. The code is our DFT code, but for the crystal, the spin–orbit shifts and the glass's ε∞, which are VASP's.", "check_against_measurements": {"summary": "This method failed its check, against 20 barriers for holes by photoemission on MoS₂ and WS₂ of one or more layers. A change of insulator was 1.31 eV off (root mean square), where 0.5 was allowed and predicting no change gives 1.28. The values were 1.0 eV off, and the worst, one each of TiO₂ and ZnO, 2.5 eV. Three changes of channel on silica were 0.95 eV off, against 0.57. Six conduction edges by internal photoemission were from 0.4 eV too low to 1.4 eV too high. These figures are from before hydrogen was tethered to the anions in the melt. The channel's gap, which the barrier for electrons subtracts, is unchecked, as are the density, the permittivity and the bonds.", "properties": {}}, "caveats": ["The barriers rest on the dipoles of the film's faces, which the potential and the assumed amount of hydrogen set, and the standard errors leave that out. The potential feels no long-range field, and nothing keeps a film unpolarised. So a stack's barriers are for the film's middle, between faces whose own can differ by 2 eV. An insulator that is grown on a sheet may meet it quite differently, and its screening of the sheet's gap isn't included.", "A stack has a gap if r²SCAN gives it over 0.3 eV at its one k-point. The others are averaged in, and the mean is unsound if they are the majority.", "By our own rule, a cell is partly crystallised if its cations' strongest Bragg peak is over half a perfect crystal's. Glassy ones have 0.15 to 0.4 of it, and some lie between.", "The hybrid's gaps of these glasses can miss those of real films by about 2 eV either way. Silica's is 9.9 eV against a measured 8.9 (Afanas'ev and Stesmans, 2000).", "The quick quench leaves defects in some films, such as molecules of water, or silicon with under four anions."], "this_stack": {"electron_barrier_ev": -0.017, "hole_barrier_ev": 4.653, "r2scan_gap_at_one_k_point_ev": 0.839}, "mean_of_all_stacks": {"electron_barrier_ev": 0.126, "hole_barrier_ev": 4.515, "percent_with_a_gap": 87.5}, "partly_crystallised": false, "strongest_bragg_peak_of_the_cations": 0.185, "closest_pair_across_without_hydrogen": {"atoms": "Se–O", "angstrom": 2.9}, "hydrogens_on_no_anion": 0, "quench_ps": 14.7, "structure_from_learned_potential": {"lattice_angstrom": [[11.424, 0.0, 0.0], [-5.712, 9.894, 0.0], [0.0, 0.0, 26.638]], "sites_fractional": [["W", 0.1503, 0.653, 0.0646], ["Se", 0.8141, 0.3192, 0.0025], ["Se", 0.8135, 0.3176, 0.1261], ["W", 0.3151, 0.9859, 0.0648], ["Se", 0.9833, 0.6528, 0.0028], ["Se", 0.9818, 0.6528, 0.1256], ["W", 0.1489, 0.1529, 0.0653], ["Se", 0.8148, 0.8187, 0.0028], ["Se", 0.8153, 0.819, 0.1272], ["W", 0.3155, 0.4861, 0.0648], ["Se", 0.9824, 0.1516, 0.0028], ["Se", 0.9818, 0.1533, 0.1275], ["W", 0.4822, 0.8194, 0.0647], ["Se", 0.1482, 0.485, 0.0021], ["Se", 0.1476, 0.4853, 0.1269], ["W", 0.4815, 0.3198, 0.0649], ["Se", 0.149, 0.9871, 0.0023], ["Se", 0.1486, 0.986, 0.1275], ["W", 0.6478, 0.652, 0.065], ["Se", 0.3148, 0.319, 0.0026], ["Se", 0.3154, 0.3201, 0.1276], ["W", 0.8153, 0.9859, 0.0651], ["Se", 0.4818, 0.6524, 0.0022], ["Se", 0.4817, 0.6527, 0.1274], ["W", 0.6474, 0.1518, 0.0644], ["Se", 0.316, 0.8198, 0.0021], ["Se", 0.3156, 0.8193, 0.1272], ["W", 0.814, 0.4852, 0.0645], ["Se", 0.4809, 0.1529, 0.0022], ["Se", 0.4819, 0.1529, 0.1271], ["W", 0.9826, 0.8204, 0.0645], ["Se", 0.6481, 0.486, 0.0022], ["Se", 0.6488, 0.4858, 0.1274], ["W", 0.9811, 0.3183, 0.0644], ["Se", 0.6494, 0.9859, 0.0021], ["Se", 0.6485, 0.9864, 0.1274], ["O", 0.3368, 0.3216, 0.5589], ["P", 0.1714, 0.2352, 0.8465], ["O", 0.3385, 0.8867, 0.6623], ["O", 0.9688, 0.9518, 0.3811], ["P", 0.7581, 0.7311, 0.485], ["O", 0.3539, 0.3421, 0.7389], ["O", 0.8129, 0.1568, 0.8149], ["O", 0.0556, 0.1941, 0.4153], ["O", 0.9056, 0.4694, 0.2179], ["O", 0.6026, 0.1555, 0.7813], ["O", 0.6431, 0.6038, 0.4594], ["O", 0.5554, 0.226, 0.4416], ["O", 0.437, 0.5887, 0.5492], ["O", 0.4178, 0.3747, 0.4629], ["P", 0.7316, 0.1054, 0.3522], ["P", 0.2571, 0.9659, 0.4417], ["P", 0.0825, 0.8722, 0.6009], ["O", 0.0581, 0.5276, 0.846], ["Ta", 0.71, 0.0642, 0.7566], ["O", 0.1279, 0.5966, 0.7455], ["O", 0.3957, 0.9864, 0.4208], ["O", 0.8751, 0.661, 0.8968], ["O", 0.5228, 0.8306, 0.6157], ["O", 0.0709, 0.8016, 0.3248], ["O", 0.8258, 0.2584, 0.344], ["P", 0.335, 0.9957, 0.5445], ["P", 0.4927, 0.1885, 0.7763], ["O", 0.9164, 0.5877, 0.388], ["O", 0.7904, 0.9614, 0.7318], ["O", 0.4288, 0.5545, 0.3618], ["P", 0.3882, 0.6375, 0.4036], ["O", 0.3012, 0.6498, 0.6721], ["O", 0.0255, 0.5513, 0.6572], ["O", 0.0886, 0.7882, 0.6436], ["O", 0.8229, 0.5702, 0.6823], ["O", 0.238, 0.0822, 0.4394], ["O", 0.8174, 0.0468, 0.3784], ["O", 0.1616, 0.2279, 0.244], ["O", 0.4137, 0.9341, 0.5647], ["Ta", 0.8758, 0.3781, 0.2801], ["P", 0.9731, 0.0922, 0.3787], ["O", 0.214, 0.5697, 0.5843], ["O", 0.1468, 0.1818, 0.8983], ["O", 0.1443, 0.1183, 0.8088], ["O", 0.411, 0.1423, 0.5317], ["Ta", 0.5971, 0.4065, 0.4613], ["Ta", 0.476, 0.2906, 0.5876], ["O", 0.7948, 0.4826, 0.4793], ["P", 0.0935, 0.4594, 0.5556], ["O", 0.9568, 0.1164, 0.6578], ["Ta", 0.1192, 0.6781, 0.8042], ["O", 0.4786, 0.7821, 0.4052], ["O", 0.0047, 0.9377, 0.6194], ["O", 0.6287, 0.5508, 0.8381], ["O", 0.7178, 0.094, 0.6142], ["O", 0.5305, 0.321, 0.8028], ["O", 0.0846, 0.7425, 0.2363], ["Ta", 0.9329, 0.323, 0.8504], ["O", 0.4862, 0.1614, 0.3489], ["O", 0.0875, 0.2994, 0.8285], ["O", 0.0155, 0.3249, 0.2728], ["O", 0.2128, 0.366, 0.326], ["O", 0.8346, 0.208, 0.7145], ["O", 0.2569, 0.9108, 0.4978], ["O", 0.0156, 0.1341, 0.321], ["O", 0.2744, 0.7937, 0.2974], ["O", 0.9426, 0.9177, 0.8904], ["O", 0.7906, 0.3839, 0.8549], ["O", 0.5647, 0.8794, 0.7917], ["Ta", 0.5129, 0.9959, 0.6362], ["Ta", 0.3347, 0.4384, 0.5088], ["O", 0.3419, 0.5562, 0.4518], ["O", 0.7995, 0.351, 0.6493], ["O", 0.3225, 0.3533, 0.8381], ["P", 0.3026, 0.5243, 0.327], ["O", 0.7642, 0.7734, 0.6618], ["O", 0.9264, 0.2756, 0.9121], ["Ta", 0.4036, 0.6509, 0.6143], ["Ta", 0.8694, 0.2196, 0.6437], ["O", 0.0264, 0.5276, 0.5276], ["Ta", 0.1857, 0.7192, 0.6862], ["O", 0.9182, 0.6218, 0.7933], ["P", 0.516, 0.1245, 0.3973], ["O", 0.3184, 0.7468, 0.8195], ["O", 0.6624, 0.0293, 0.3066], ["O", 0.0489, 0.5728, 0.3008], ["O", 0.4916, 0.5818, 0.6519], ["Ta", 0.9023, 0.6076, 0.526], ["Ta", 0.9044, 0.9415, 0.6856], ["O", 0.3256, 0.5909, 0.278], ["O", 0.1456, 0.832, 0.4188], ["O", 0.7948, 0.6802, 0.3509], ["O", 0.2293, 0.9887, 0.5857], ["Ta", 0.9711, 0.786, 0.3884], ["O", 0.1228, 0.8467, 0.8299], ["Ta", 0.6533, 0.5844, 0.6726], ["O", 0.4752, 0.2168, 0.7186], ["O", 0.1853, 0.8308, 0.7425], ["O", 0.7536, 0.8558, 0.4843], ["P", 0.8774, 0.5036, 0.6467], ["O", 0.6023, 0.5462, 0.7388], ["O", 0.7764, 0.6757, 0.5371], ["Ta", 0.1574, 0.9702, 0.7775], ["O", 0.5089, 0.7715, 0.8746], ["Ta", 0.4741, 0.4657, 0.7951], ["O", 0.3565, 0.074, 0.794], ["O", 0.9942, 0.9069, 0.7368], ["O", 0.859, 0.5398, 0.5922], ["O", 0.1461, 0.3925, 0.5183], ["O", 0.9949, 0.3453, 0.5913], ["O", 0.4422, 0.6212, 0.7982], ["O", 0.0378, 0.7906, 0.5526], ["O", 0.7355, 0.231, 0.2487], ["O", 0.6345, 0.0889, 0.3978], ["P", 0.3454, 0.2313, 0.7037], ["Ta", 0.7933, 0.5442, 0.8436], ["P", 0.457, 0.7566, 0.8185], ["O", 0.248, 0.5834, 0.3699], ["O", 0.7796, 0.4668, 0.3103], ["O", 0.5903, 0.3847, 0.5335], ["P", 0.1192, 0.7226, 0.2927], ["O", 0.6039, 0.4405, 0.6282], ["O", 0.5816, 0.0159, 0.7014], ["P", 0.7811, 0.5379, 0.359], ["O", 0.224, 0.0944, 0.7136], ["O", 0.8983, 0.7477, 0.4594], ["O", 0.3539, 0.2674, 0.6494], ["O", 0.6567, 0.4464, 0.3891], ["O", 0.5112, 0.159, 0.6203], ["P", 0.1029, 0.2619, 0.2861], ["H", 0.6887, 0.1402, 0.2665], ["H", 0.3113, 0.7334, 0.2887], ["H", 0.1208, 0.8359, 0.2266], ["H", 0.967, 0.5656, 0.2153], ["H", 0.8671, 0.9326, 0.8934], ["H", 0.912, 0.7613, 0.8958], ["H", 0.4455, 0.7053, 0.8979], ["H", 0.0229, 0.0078, 0.8953]]}, "structure_after_r2scan": {"lattice_angstrom": [[11.424, 0.0, 0.0], [-5.712, 9.894, 0.0], [0.0, 0.0, 26.638]], "sites_fractional": [["W", 0.1339, 0.6294, 0.0626], ["Se", 0.7973, 0.296, 0.0003], ["Se", 0.7971, 0.2948, 0.125], ["W", 0.2987, 0.963, 0.0625], ["Se", 0.9671, 0.629, 0.0003], ["Se", 0.9659, 0.6314, 0.1234], ["W", 0.1329, 0.1303, 0.063], ["Se", 0.7978, 0.7965, 1.0], ["Se", 0.7991, 0.7961, 0.1251], ["W", 0.2983, 0.4625, 0.0629], ["Se", 0.9659, 0.1296, 0.0005], ["Se", 0.9656, 0.1302, 0.1257], ["W", 0.4663, 0.7971, 0.0626], ["Se", 0.1321, 0.4621, 0.9999], ["Se", 0.1316, 0.4624, 0.1257], ["W", 0.4656, 0.2969, 0.0628], ["Se", 0.1331, 0.9646, 0.9996], ["Se", 0.1321, 0.9627, 0.1253], ["W", 0.632, 0.6292, 0.0625], ["Se", 0.2993, 0.2967, 0.0002], ["Se", 0.2994, 0.2968, 0.1258], ["W", 0.7988, 0.9633, 0.0629], ["Se", 0.4645, 0.6291, 0.9999], ["Se", 0.4658, 0.6299, 0.1253], ["W", 0.6313, 0.1289, 0.0626], ["Se", 0.2994, 0.7965, 0.9997], ["Se", 0.2997, 0.7967, 0.1253], ["W", 0.7978, 0.4622, 0.0626], ["Se", 0.4652, 0.13, 0.9999], ["Se", 0.4651, 0.1295, 0.1253], ["W", 0.9661, 0.7978, 0.0618], ["Se", 0.632, 0.4627, 0.9996], ["Se", 0.6324, 0.4633, 0.1256], ["W", 0.9648, 0.2962, 0.0626], ["Se", 0.633, 0.9636, 0.9997], ["Se", 0.6322, 0.9632, 0.1256], ["O", 0.3408, 0.3288, 0.5596], ["P", 0.1733, 0.2418, 0.8457], ["O", 0.3424, 0.8912, 0.6624], ["O", 0.9741, 0.9559, 0.3822], ["P", 0.7647, 0.7363, 0.4853], ["O", 0.3577, 0.3484, 0.7395], ["O", 0.817, 0.1644, 0.8144], ["O", 0.0623, 0.1963, 0.4181], ["O", 0.9049, 0.468, 0.2182], ["O", 0.6084, 0.1643, 0.7807], ["O", 0.6484, 0.6094, 0.4599], ["O", 0.5592, 0.2293, 0.4442], ["O", 0.441, 0.5954, 0.5492], ["O", 0.4221, 0.3799, 0.4637], ["P", 0.7391, 0.1123, 0.3552], ["P", 0.2625, 0.9716, 0.4415], ["P", 0.0875, 0.8782, 0.6015], ["O", 0.0669, 0.5364, 0.8462], ["Ta", 0.7125, 0.0687, 0.7582], ["O", 0.1327, 0.6022, 0.7461], ["O", 0.4008, 0.9911, 0.4206], ["O", 0.8853, 0.676, 0.8956], ["O", 0.5277, 0.8369, 0.6166], ["O", 0.0718, 0.8033, 0.3247], ["O", 0.8319, 0.2643, 0.3467], ["P", 0.3407, 0.0033, 0.5448], ["P", 0.4974, 0.1959, 0.7763], ["O", 0.9208, 0.591, 0.3889], ["O", 0.7969, 0.9706, 0.7324], ["O", 0.4343, 0.5662, 0.362], ["P", 0.3937, 0.646, 0.4046], ["O", 0.3053, 0.654, 0.6728], ["O", 0.0287, 0.555, 0.6581], ["O", 0.0929, 0.7923, 0.6437], ["O", 0.8292, 0.5798, 0.6819], ["O", 0.2448, 0.0887, 0.4387], ["O", 0.8242, 0.0527, 0.3815], ["O", 0.172, 0.2364, 0.2477], ["O", 0.4203, 0.9422, 0.5647], ["Ta", 0.8769, 0.3792, 0.2794], ["P", 0.9796, 0.0974, 0.3806], ["O", 0.2182, 0.5784, 0.5848], ["O", 0.1451, 0.1852, 0.8968], ["O", 0.1507, 0.1265, 0.8075], ["O", 0.4135, 0.1501, 0.5323], ["Ta", 0.6007, 0.4114, 0.462], ["Ta", 0.4803, 0.298, 0.5887], ["O", 0.7977, 0.4843, 0.4806], ["P", 0.0982, 0.4677, 0.556], ["O", 0.9607, 0.1238, 0.6582], ["Ta", 0.124, 0.6854, 0.805], ["O", 0.4844, 0.7903, 0.4087], ["O", 0.0114, 0.9452, 0.6201], ["O", 0.6321, 0.557, 0.8388], ["O", 0.7212, 0.1016, 0.615], ["O", 0.5339, 0.3273, 0.8033], ["O", 0.08, 0.7401, 0.236], ["Ta", 0.9384, 0.3309, 0.8509], ["O", 0.5009, 0.1709, 0.3504], ["O", 0.0914, 0.3064, 0.8259], ["O", 0.0183, 0.3281, 0.2745], ["O", 0.2145, 0.3753, 0.3291], ["O", 0.8351, 0.2129, 0.7141], ["O", 0.2627, 0.9185, 0.4979], ["O", 0.0209, 0.1412, 0.3236], ["O", 0.2749, 0.7976, 0.2959], ["O", 0.9334, 0.9186, 0.886], ["O", 0.7997, 0.3939, 0.8571], ["O", 0.5694, 0.8868, 0.7917], ["Ta", 0.5171, 0.0023, 0.637], ["Ta", 0.3388, 0.4448, 0.5094], ["O", 0.3461, 0.5612, 0.452], ["O", 0.8009, 0.3579, 0.6498], ["O", 0.3255, 0.3606, 0.8384], ["P", 0.305, 0.533, 0.328], ["O", 0.7677, 0.7814, 0.6627], ["O", 0.9355, 0.2803, 0.9114], ["Ta", 0.4081, 0.6576, 0.615], ["Ta", 0.8731, 0.2269, 0.6445], ["O", 0.0332, 0.5367, 0.5269], ["Ta", 0.1891, 0.7233, 0.6871], ["O", 0.9239, 0.6276, 0.7942], ["P", 0.5246, 0.1304, 0.3993], ["O", 0.3244, 0.7553, 0.8194], ["O", 0.6658, 0.0318, 0.311], ["O", 0.0513, 0.5755, 0.3015], ["O", 0.4971, 0.5889, 0.6516], ["Ta", 0.9077, 0.6141, 0.5251], ["Ta", 0.9095, 0.9494, 0.6861], ["O", 0.3259, 0.5966, 0.2787], ["O", 0.1508, 0.8375, 0.4189], ["O", 0.7979, 0.6829, 0.3523], ["O", 0.2347, 0.9938, 0.5864], ["Ta", 0.9759, 0.7898, 0.3876], ["O", 0.1292, 0.8558, 0.8302], ["Ta", 0.6589, 0.5919, 0.6735], ["O", 0.4801, 0.2249, 0.7187], ["O", 0.1896, 0.8374, 0.7424], ["O", 0.7627, 0.8623, 0.4839], ["P", 0.8812, 0.5102, 0.6467], ["O", 0.6057, 0.5512, 0.7391], ["O", 0.7807, 0.6807, 0.5377], ["Ta", 0.1627, 0.9777, 0.7776], ["O", 0.5172, 0.7816, 0.8746], ["Ta", 0.4786, 0.4732, 0.7966], ["O", 0.3618, 0.0792, 0.7934], ["O", 0.9984, 0.9128, 0.737], ["O", 0.866, 0.5478, 0.592], ["O", 0.1508, 0.4001, 0.5191], ["O", 0.998, 0.3549, 0.5911], ["O", 0.4478, 0.6296, 0.7985], ["O", 0.0422, 0.7979, 0.553], ["O", 0.7343, 0.229, 0.2518], ["O", 0.6426, 0.0951, 0.4016], ["P", 0.3499, 0.2385, 0.7042], ["Ta", 0.7996, 0.553, 0.8455], ["P", 0.4624, 0.7644, 0.8195], ["O", 0.2543, 0.5957, 0.3714], ["O", 0.7824, 0.4699, 0.3111], ["O", 0.594, 0.3918, 0.5342], ["P", 0.1196, 0.7241, 0.2913], ["O", 0.6095, 0.4477, 0.6287], ["O", 0.5848, 0.0213, 0.7017], ["P", 0.7856, 0.5406, 0.3597], ["O", 0.2288, 0.1004, 0.713], ["O", 0.9041, 0.7493, 0.4604], ["O", 0.3582, 0.2754, 0.6499], ["O", 0.6617, 0.4497, 0.3904], ["O", 0.5133, 0.1647, 0.6211], ["P", 0.1086, 0.2694, 0.2881], ["H", 0.6875, 0.1379, 0.2692], ["H", 0.3122, 0.7386, 0.2859], ["H", 0.1155, 0.8309, 0.223], ["H", 0.964, 0.5636, 0.2117], ["H", 0.8628, 0.9255, 0.9031], ["H", 0.916, 0.7777, 0.8946], ["H", 0.4576, 0.7189, 0.8999], ["H", 0.0162, 0.0053, 0.893]]}, "definitions": "The barrier for holes is the channel's valence edge less the insulator's, and that for electrons is the insulator's conduction edge less the channel's. By our own rule, the glass's valence edge passes over one filled level for every 20 anions, which in oxides usually puts it 0.2 to 0.7 eV under the highest, and with nitrogen can put it further. Its conduction edge passes over up to as many empty levels that are spread over fewer than ten atoms.", "run_times": ["r²SCAN and HSE06 on the channel in our DFT code, 2 runs (3 to 12 atoms): 24 to 45 s each on 16 vCPUs (AMD EPYC, Intel Xeon).", "melt, quench and vibrations of the glass with PET-MAD, 6 runs (105 atoms): 805 to 1,474 s each on 4 vCPUs (AMD EPYC, Intel Xeon).", "r²SCAN relaxation of the glass in our DFT code, 6 runs (105 atoms): 225 to 546 s each on 16 vCPUs (AMD EPYC, Intel Xeon).", "levels of the glass in our DFT code, once with HSE06 and twice with dielectric-dependent PBE0, 6 runs (105 atoms): 241 to 330 s each on 16 vCPUs (AMD EPYC).", "melt and quench of the film with PET-MAD, 16 runs (138 atoms): 1,509 to 2,746 s each on 4 vCPUs (AMD EPYC).", "relaxation of the sheet on the film with PET-MAD and D3, 16 runs (174 atoms): 357 to 805 s each on 4 vCPUs (AMD EPYC, Intel Xeon).", "r²SCAN+rVV10 relaxation of the stack in our DFT code, 16 runs (174 atoms): 94 to 498 s each on 16 vCPUs (AMD EPYC, Intel Xeon)."]}